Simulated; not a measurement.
{"formula": "Rb3LiS2", "space_group": "Ibam", "property": "spin–orbit splittings at the band edges", "method": {"name": "r²SCAN with spin–orbit coupling", "program": "dft", "known_error": "In our tests on 11 semiconductors with no atom heavier than tellurium, r²SCAN's split-off energies were typically 5% under the measured ones (in Carrier and Wei, arXiv:cond-mat/0403409), while its gaps are usually too narrow, and its spin splittings have had only one test against measurement (Sakano et al., arXiv:1205.3005)."}, "notes": ["The bands, and so the gap, were made self-consistent with spin–orbit coupling, with no atom moved.", "The crystal has an inversion, which with time reversal keeps every level twofold, so no band's spins are split.", "Coordinates of k are in the reciprocal axes of the conventional cell.", "The remaining notes are on the crystal's structure and ground state.", "The gap in r²SCAN+rVV10 is typically 20 to 30% too narrow, by our tests."], "values": {"r²SCAN_gap_without_the_coupling_eV": 2.51, "r²SCAN_gap_with_the_coupling_eV": 2.51, "valence_top_at": "near k = (0.56, 0.11, 0)", "conduction_bottom_at": "Γ", "valence_spin_splitting_meV": 0, "valence_spin_splitting_coefficient_α_eV_Å": 0, "conduction_spin_splitting_meV": 0, "conduction_spin_splitting_coefficient_α_eV_Å": 0}, "structure": {"cell": {"a": 7.77, "b": 13.946, "c": 6.647}, "sites": [["Rb", "4a", 0, 0, 0.25], ["Rb", "8j", 0.1967, 0.3264, 0], ["Li", "4b", 0.5, 0, 0.25], ["S", "8j", 0.1926, 0.5974, 0]], "relaxed_in": "r²SCAN+rVV10", "starting_structure": "a calculated one from the Alexandria database"}, "ground_state": {"method": "r²SCAN+rVV10", "program": "dft", "energy_above_hull_meV_per_atom": 69, "magnetic_order": "none"}, "notes_on_the_results": {"notes": ["Without the coupling, neither edge is a threefold level that lies clear of the other bands, so no split-off energy is given."]}, "run_times": {"this_property": ["r²SCAN single point, 2 runs (12 atoms): 10 s (32 k-points) and 14 s (120 k-points) on 4 vCPUs (Intel Xeon).", "r²SCAN single point with band energies (12 atoms, 32 k-points, bands at 61 k-points): 8 s on 16 vCPUs (Intel Xeon).", "r²SCAN single point with band energies (12 atoms, 32 k-points, bands at 18 k-points): 13 s on 4 vCPUs (Intel Xeon).", "r²SCAN+SOC single point with band energies (12 atoms, 32 k-points, with a search for the band edges over many further k-points): 49 s on 16 vCPUs (Intel Xeon).", "Together these used 18 vCPU-minutes."]}}